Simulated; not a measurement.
{"formula": "HfSnO4", "space_group": "I4_1md", "property": "refractive index and optical absorption", "method": {"name": "r²SCAN by independent particles, moved to HSE06's gap, without excitons, local fields, phonons or spin–orbit coupling", "program": "dft", "known_error": "In our tests on 54 crystals with direct gaps over 1.2 eV, it missed the refractive index measured below the gap by 3% on average, while Abbe numbers were about a quarter too high, and absorption near the edge was often only half the measured."}, "notes": ["The remaining notes are on the crystal's structure and ground state.", "The gap in r²SCAN is typically 20 to 30% too narrow, by our tests."], "caution": "The crystal's structure or ground state is in some doubt; see the notes after the results.", "structure": {"cell": {"a": 6.788, "c": 6.439}, "sites": [["Hf", "4a", 0, 0, 0], ["Sn", "4a", 0, 0, 0.4966], ["O", "8b", 0, 0.1952, 0.7461], ["O", "8b", 0, 0.1949, 0.25]], "relaxed_in": "r²SCAN", "starting_structure": "a calculated one from the Alexandria database"}, "values": {"refractive_index_at_long_wavelengths": 1.98, "electronic_permittivity": 3.91, "refractive_index_at_589_nm": 2.01, "refractive_index_at_589_nm_by_polarisation": {"across c": 1.98, "along c": 2.08}, "birefringence_at_long_wavelengths": 0.097, "birefringence_at_589_nm": 0.101, "abbe_number": 41, "onset_of_direct_absorption_at_1_per_μm_eV": 4.69, "onset_above_band_gap_eV": 0.63, "onset_of_direct_absorption_at_10_per_μm_eV": 5.67, "direct_absorption_at_589_nm_per_μm": 0, "efficiency_of_an_ideal_solar_cell_0.5_μm_thick_by_direct_absorption_percent": 0.0}, "ground_state": {"method": "r²SCAN", "program": "dft", "energy_above_hull_meV_per_atom": 50, "magnetic_order": "none"}, "notes_on_the_results": {"notes": ["Every transition is moved up by 1.05 eV, which makes the least direct gap 4.06 eV, as in HSE06. That is also its band gap.", "The transition across r²SCAN's least direct gap, at Γ, is forbidden or nearly so: its Kane energy 2|p|²/m is under 0.01 eV. The first transition at that point whose mean Kane energy is 1 eV or more lies 0.53 eV higher.", "Direct absorption that is under 1 per μm, but can still matter in a thick piece, begins at the least direct gap of 4.06 eV.", "Some polarisation reaches 1 per μm at 4.64 eV, and at 5.12 eV all of them do, a spread of 0.49 eV. By axis, it is first reached at 4.64 eV across c and 5.12 eV along c.", "Up to 11 eV, the mean ε₂, smoothed, has peaks of 5.4 at 7.5 eV, 5.2 at 8.4 eV and 4.2 at 10.2 eV.", "The onsets share the error of HSE06's gap. In our tests on crystals other than halides to which it gave 4 to 6 eV, HSE06 missed 14 measured band gaps by 0.4 eV on average, nearly always too narrow, and 28 edges of absorption by as much, either way.", "The remaining notes are on the crystal's structure and ground state.", "Learned potentials relaxed some other structures of this formula and put them higher, and DFT didn't calculate them, so one may still be lower."]}, "run_times": {"this_property": ["HSE06 single point (12 atoms, 32 k-points): 13 s on 16 vCPUs (AMD EPYC).", "r²SCAN single point with independent-particle optics, 2 runs (12 atoms, 5×5×5 k-mesh): 13 s (1 k-point for the optics, 29 empty bands) and 97 s (44 empty bands) on 4 vCPUs (AMD EPYC).", "Together these used 11 vCPU-minutes."]}}